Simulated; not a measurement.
{"formula": "C18H10Cl2N2O", "space_group": "P-1", "property": "relaxed structure and formation energy", "method": {"name": "r²SCAN+rVV10", "program": "dft", "known_error": "On molecular and organic crystals with hydrogen in our tests, none with a Hubbard U, it put 14 formation energies 0.1 eV per atom below their measured enthalpies, and made volumes 5% too small, on average. Its competing phases and elements may have used any of our builds. Put on one zero, their energies agreed within 0.13 meV per atom in nine of ten, but about one magnetic run in fifty ended in another state."}, "notes": ["The hull is built from a list of measured and predicted phases of these elements, in the same method. Most of those were relaxed by a learned potential and then loosely by DFT, which in a few left the potential's cell as it was.", "The formation energy leaves out zero-point energy, which matters with so much hydrogen.", "The cohesive energy is relative to free atoms, and not to free molecules.", "An organic compound can lie far above the hull and still keep, since its bonds change only over high barriers.", "The groups are judged by their atoms' distances, and leave out bonds to metals.", "A label such as C1 counts that element's sites, in the structure's order.", "The formation energy is relative to graphite, H₂ molecules, O₂ molecules, N₂ molecules and Cl₂ molecules.", "Our list of phases has no other structure of this formula, so none was compared.", "In a crystal of molecules, the gap in r²SCAN+rVV10 was typically 35 to 45% narrower than by G₀W₀ in our tests."], "caution": "Some of these results are doubtful; see the notes after them.", "structure": {"cell": {"a": 6.376, "b": 10.223, "c": 12.476, "alpha": 94.28, "beta": 101.48, "gamma": 109.09}, "sites": [["C", "2i", -0.0357, 0.0221, 0.1178], ["C", "2i", 0.0088, 0.8102, 0.3495], ["C", "2i", 0.0051, 0.2486, 0.4641], ["C", "2i", 0.0906, 0.2346, 0.8607], ["C", "2i", 0.1097, 0.16, 0.7576], ["C", "2i", 0.0464, 0.9242, 0.1726], ["C", "2i", 0.0939, 0.1931, 0.5545], ["C", "2i", 0.0965, 0.2565, 0.3722], ["C", "2i", 0.2341, 0.3917, 0.0359], ["C", "2i", 0.2667, 0.2917, 0.9651], ["C", "2i", 0.274, 0.1446, 0.551], ["C", "2i", 0.2763, 0.2083, 0.3693], ["C", "2i", 0.2903, 0.963, 0.2031], ["C", "2i", 0.3633, 0.1513, 0.4579], ["C", "2i", 0.3827, 0.4485, 0.1384], ["C", "2i", 0.4529, 0.2488, 0.9984], ["C", "2i", 0.3987, 0.6956, 0.8986], ["C", "2i", 0.4327, 0.5961, 0.8284], ["H", "2i", 0.0261, 0.7084, 0.1571], ["H", "2i", 0.0302, 0.3013, 0.3031], ["H", "2i", 0.1333, 0.7133, 0.5315], ["H", "2i", 0.0882, 0.4241, 0.0115], ["H", "2i", 0.2607, 0.1323, 0.7615], ["H", "2i", 0.3454, 0.1006, 0.6193], ["H", "2i", 0.2569, 0.731, 0.8724], ["H", "2i", 0.3504, 0.2166, 0.298], ["H", "2i", 0.4841, 0.1712, 0.9458], ["H", "2i", 0.5024, 0.1134, 0.4552], ["O", "2i", 0.1847, 0.7855, 0.3525], ["N", "2i", 0.1086, 0.9013, 0.9263], ["N", "2i", 0.4868, -0.0044, 0.221], ["Cl", "2i", 0.246, 0.5286, 0.7008], ["Cl", "2i", 0.3355, 0.5724, 0.2228]], "relaxed_in": "r²SCAN+rVV10", "before_relaxation": {"source": "a measured one from the Crystallography Open Database", "space_group": "P-1", "cell": {"a": 6.819, "b": 9.673, "c": 13.268, "alpha": 98.49, "beta": 100.57, "gamma": 107.43}, "sites": [["C", "2i", 0.0181, 0.0477, 0.1505], ["C", "2i", 0.0239, 0.8082, 0.3553], ["C", "2i", 0.0271, 0.2865, 0.4862], ["C", "2i", 0.0611, 0.2263, 0.8436], ["C", "2i", 0.0694, 0.1449, 0.7405], ["C", "2i", 0.0804, 0.9372, 0.1981], ["C", "2i", 0.0921, 0.2137, 0.5616], ["C", "2i", 0.1349, 0.3163, 0.4101], ["C", "2i", 0.2247, 0.3823, 0.0211], ["C", "2i", 0.2324, 0.2755, 0.9417], ["C", "2i", 0.2665, 0.1699, 0.5567], ["C", "2i", 0.3072, 0.2725, 0.4064], ["C", "2i", 0.3087, 0.9708, 0.2291], ["C", "2i", 0.3717, 0.1991, 0.4788], ["C", "2i", 0.3744, 0.4313, 0.1155], ["C", "2i", 0.3973, 0.2176, 0.9582], ["C", "2i", 0.453, 0.7334, 0.9471], ["C", "2i", 0.4636, 0.6274, 0.8693], ["H", "2i", 0.025, 0.71, 0.164], ["H", "2i", 0.078, 0.351, 0.35], ["H", "2i", 0.089, 0.676, 0.504], ["H", "2i", 0.111, 0.424, 0.011], ["H", "2i", 0.188, 0.109, 0.735], ["H", "2i", 0.304, 0.11, 0.605], ["H", "2i", 0.347, 0.772, 0.935], ["H", "2i", 0.38, 0.29, 0.353], ["H", "2i", 0.403, 0.145, 0.907], ["H", "2i", 0.486, 0.162, 0.474], ["O", "2i", 0.1875, 0.7808, 0.3581], ["N", "2i", 0.0399, 0.8704, 0.8884], ["N", "2i", 0.4876, 0.0001, 0.247], ["Cl", "2i", 0.2705, 0.566, 0.7526], ["Cl", "2i", 0.3536, 0.5631, 0.2123]]}}, "values": {"formation_energy_eV_per_atom": 0.039, "energy_above_hull_meV_per_atom": 393, "cohesive_energy_eV_per_atom": 5.33, "band_gap_eV": 3.07, "gap_is_direct": true, "least_direct_gap_eV": 3.07, "density_g_per_cm3": 1.52, "volume_Å3_per_atom": 11.28, "magnetic_order": "none", "covalent_groups_of_non_metals_per_formula_unit": {"C18H10Cl2N2O": 1}, "dimensions_of_bonding": 0, "is_polar": false, "nearest_neighbours_Å": {"C–H": 1.08, "C–N": 1.15, "C–O": 1.22, "C–C": 1.38, "C–Cl": 1.72}, "neighbours": {"C1 and C13": "1 N at 1.15 to 1.16 Å and 1 C at 1.43 Å (N–C–C 176 to 178°)", "C2": "1 O at 1.22 Å and 2 C at 1.47 and 1.50 Å", "C3, C8, C9, C11, C12, C14, C16 and C17": "1 H at 1.08 Å and 2 C at 1.38 to 1.40 Å (C–C–C 120 to 121°)", "C4 and C5": "1 H at 1.08 to 1.09 Å and 3 C at 1.47 to 1.55 Å", "C6": "4 C (2 at 1.43, 1 at 1.54 and 1 at 1.55 Å)", "C7 and C10": "3 C at 1.39 to 1.47 Å", "C15 and C18": "2 C at 1.39 to 1.40 Å (119 to 120° apart) and 1 Cl at 1.72 to 1.73 Å", "H1, H2, H3, H4, H5, H6, H7, H8, H9 and H10": "1 C at 1.08 to 1.09 Å", "O": "1 C at 1.22 Å", "N1 and N2": "1 C at 1.15 to 1.16 Å", "Cl1 and Cl2": "1 C at 1.72 to 1.73 Å"}, "lowest_mixture_of_other_formulas": [{"formula": "C", "share_of_atoms": 0.545}, {"formula": "NH4Cl", "space_group": "P-43m", "share_of_atoms": 0.364, "formation_energy_eV_per_atom": -0.706, "structure_is_from": "the Materials Project"}, {"formula": "H2O", "space_group": "R-3", "share_of_atoms": 0.091, "formation_energy_eV_per_atom": -1.067, "structure_is_from": "the Materials Project"}], "energy_above_that_mixture_meV_per_atom": 393}, "measured": ["Measured at 296 K: a = 6.819 Å, b = 9.673 Å, c = 13.268 Å, α = 98.49°, β = 100.57° and γ = 107.43° (Zeitschrift für Kristallographie - New Crystal Structures, 2015; COD 8107718). The relaxed volume is 7.1% smaller. In the measured cell, the relaxed fractional coordinates put the farthest atom 0.89 Å from its measured place."], "notes_on_the_results": {"notes": ["DFT reaches this structure both by itself and after a learned potential has taken the relaxation's first steps. No distortion of lower symmetry was looked for, except any that an order of spins or orbitals brings, so the crystal may be unstable against one.", "The crystal's relaxation moved far from the starting structure.", "Its volume ends 7% smaller and its cell's a ends 6% shorter than in the measured structure from which it began. The calculation leaves out thermal and zero-point expansion.", "The strongest bonds, judged by their lengths, form separate C₁₈H₁₀ON₂Cl₂ groups, and the shortest contact between those is H–H at 2.20 Å. Between atoms other than H it is C–N at 3.04 Å.", "No moments survive from a start with parallel spins.", "The band gap is direct, at the zone-boundary point k = (0, 0.5, 0). Here k is in the reciprocal axes of the conventional cell."]}, "run_times": {"relaxation_and_ground_state": ["The learned potential PET-MAD, first guess at the structure, which DFT may not use (66 atoms): 44 s on 4 vCPUs (AMD EPYC).", "r²SCAN+rVV10 single point, 2 runs (66 atoms, spin-polarised): 21 s (18 k-points) and 25 s (12 k-points) on 16 vCPUs (AMD EPYC).", "r²SCAN+rVV10 relaxation, 6 runs (66 atoms): from 11 s (12 k-points, 2 steps) to 49 s (60 k-points, 2 steps) on 16 vCPUs, summing to 3.1 min.", "r²SCAN+rVV10 single point with band energies, 3 runs (66 atoms, 18 k-points): from 22 s (bands at 46 k-points) to 35 s (bands at 90 k-points) on 16 vCPUs, summing to 82 s.", "Together these used 87 vCPU-minutes."]}}